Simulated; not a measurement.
{"formula": "AgPdZr2F11", "space_group": "C2/m", "property": "quasiparticle band gap", "method": {"name": "G₀W₀ from r²SCAN, without phonons or spin–orbit coupling", "program": "VASP 6.6.1", "known_error": "We have no test on such magnets, and in our tests on 16 magnetic insulators of 3d metals, G₀W₀ from r²SCAN missed the measured gap, mostly an optical one, by 0.35 eV on average and by 1.1 at worst, and was usually too narrow."}, "notes": ["Whether the gap is direct is judged in the zone of the magnetic cell, which is twice as large as the crystal's primitive cell and folds its bands.", "Excitations within a partly filled d shell can absorb light far below this gap.", "VASP gives the quasiparticle levels, in the ground state's magnetic order, and our own scripts extrapolate them in k-points and basis and interpolate them between k-points.", "The remaining notes are on the crystal's structure and ground state.", "r²SCAN can choose the wrong magnetic order, or give one to a crystal that really has none."], "caution": "Some of these results are doubtful; see the notes after them.", "structure": {"cell": {"a": 9.461, "b": 6.992, "c": 7.842, "beta": 116.26}, "sites": [["Ag", "2a", 0, 0, 0], ["Pd", "2c", 0, 0, 0.5], ["Zr", "4i", 0.4931, 0, 0.7638], ["F", "2d", 0, 0.5, 0.5], ["F", "4g", 0, 0.3361, 0], ["F", "4i", 0.2555, 0, 0.6539], ["F", "4i", 0.2767, 0, 0.1078], ["F", "8j", 0.0171, 0.2151, 0.3081]], "relaxed_in": "r²SCAN", "starting_structure": "a measured one from the Crystallography Open Database"}, "values": {"band_gap_eV": 4.82, "gap_type": "direct, or nearly so", "least_direct_gap_eV": 4.82, "numerical_error_eV": 0.17, "band_gap_with_spin_orbit_eV": null, "band_gap_in_r²SCAN_eV": 1.4, "quasiparticle_weight_at_valence_top": 0.77, "quasiparticle_weight_at_conduction_bottom": 0.75}, "ground_state": {"method": "r²SCAN", "program": "our DFT code", "energy_above_hull_meV_per_atom": 22, "band_gap_eV": 1.39, "magnetic_order": "antiferromagnetic"}, "notes_on_the_results": {"notes": ["Other k-points, in another valley or along a flat band, lie so near an edge in energy that whether the gap is direct is too close to tell.", "By their charge within the atoms' spheres, the states at the top are 78% Ag d and 13% F p, and those at the bottom 75% Pd d and 13% F p. In these runs r²SCAN's own gap is 1.40 eV. The electrons' permittivity ε∞, in the RPA on r²SCAN's orbitals, is 2.5 on the finest mesh. The quasiparticles' weights Z are 0.77 at the top and 0.75 at the bottom.", "Convergence: meshes of 2 and 8 k-points, with the screening and the empty bands cut off at 100 eV, put the two edge states 4.99 eV apart. Extrapolating the mesh changes that by 0.00 eV, and extrapolating the basis by −0.17 eV. These steps are numerical, and only their sum is G₀W₀'s gap. The basis's effect was found on a coarse mesh, in the chemical cell with parallel spins, with cutoffs of up to 360 eV, and carried to these states by a fit on their orbitals. The gap's numerical error is about ±0.17 eV, mostly from the basis.", "With spin–orbit coupling and the spins along c, the gap is 4.76 eV. The shifts are those of like states in self-consistent r²SCAN+U, at the edges' k-points and others near them in energy. That run has a U of 4 eV, starts from the collinear filling of the d orbitals, and tries no other. These values with the coupling are unsure, since on Pd the coupling may be strong enough to reorder a shell or to bring another level to the gap, which such shifts would miss."]}, "run_times": {"this_property": ["VASP, G₀W₀@r²SCAN quasiparticle energies with their ground state, 2 runs (2 k-points, 100 eV screening cutoff, spin-polarised): 3.9 min (15 atoms, 592 bands) and 19 min (30 atoms, 1,200 bands) on 16 vCPUs (AMD EPYC).", "VASP, G₀W₀@r²SCAN quasiparticle energies with their ground state, 3 runs (spin-polarised): from 22 min (15 atoms, 2 k-points, 2,272 bands, 260 eV screening cutoff) to 1.8 h (30 atoms, 2×2×2 k-mesh, 1,184 bands, 100 eV screening cutoff) on 32 vCPUs, summing to 3.7 h.", "VASP, r²SCAN+U band energies with and without spin–orbit coupling, including ground states in r²SCAN and r²SCAN+U (30 atoms, 2 k-points, spin-polarised): 25 min on 16 vCPUs (AMD EPYC).", "Together these used 132 vCPU-hours."]}}